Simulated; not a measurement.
{"formula": "Zr3Fe5P4", "space_group": "Pm", "property": "band gap", "method": {"name": "HSE06, without phonons or spin–orbit coupling", "program": "dft", "known_error": "In our tests HSE06 closed several narrow gaps, of up to 0.3 eV, and an optical one of 0.75 eV. A zero can also be false where the real crystal has a lower symmetry."}, "notes": ["The run keeps the crystal's symmetry, so it could miss a gap that needs orbitals or charges to order.", "The remaining notes are on the crystal's structure and ground state.", "r²SCAN puts the magnetic metals Cr, Fe and Co too low in energy beside many of their compounds, so one that has been made can seem unstable, most of all where that element is among its competing phases.", "In square sheets of Fe in tetrahedra, r²SCAN gives moments that are too large, and often a gap. Real crystals with such sheets are mostly metals, with smaller moments or, as in FeSe and LiFeAs, no magnetic order.", "r²SCAN can give a metal moments that are too large, or that the real one lacks, and can choose the wrong order."], "caution": "Some of these results are doubtful; see the notes after them.", "structure": {"cell": {"a": 6.251, "b": 3.671, "c": 7.18, "beta": 92.26}, "sites": [["Zr", "1a", 0, 0, 0], ["Zr", "1a", 0.4882, 0, 0.8477], ["Zr", "1b", 0.5467, 0.5, 0.4809], ["Fe", "1a", 0.3802, 0, 0.2255], ["Fe", "1a", 0.8868, 0, 0.6025], ["Fe", "1b", 0.0504, 0.5, 0.3319], ["Fe", "1b", 0.152, 0.5, 0.7164], ["Fe", "1b", 0.6696, 0.5, 0.1137], ["P", "1a", 0.242, 0, 0.5196], ["P", "1a", 0.7502, 0, 0.2866], ["P", "1b", 0.3041, 0.5, 0.0658], ["P", "1b", 0.7872, 0.5, 0.804]], "relaxed_in": "r²SCAN", "starting_structure": "a guess, made by putting other elements into another crystal's structure, and relaxing or resizing it with learned potentials"}, "values": {"band_gap_eV": 0.0}, "ground_state": {"method": "r²SCAN", "program": "dft", "energy_above_hull_meV_per_atom": 70, "band_gap_eV": 0.0, "magnetic_order": "antiferromagnetic", "kind_of_order_is_decided_in_this_method": false}, "notes_on_the_results": {"notes": ["The moments change markedly in HSE06: one on Fe is 2.26 μB, against 1.35 μB in r²SCAN.", "In a metal a hybrid usually overstates the moments of d electrons, so the larger moment needn't be the right one.", "The remaining notes are on the crystal's structure and ground state.", "The magnetic order is undecided, since the lowest states are too close to rank with confidence.", "Against the structure on which the magnetic orders were first compared, the lowest one's relaxation strains the crystal by up to 1.4% and shifts atoms by up to 0.10 Å."]}, "run_times": {"this_property": ["HSE06 single point with band energies (24 atoms, 70 k-points, bands at 13 k-points, spin-polarised): 3.8 min on 32 vCPUs (AMD EPYC).", "HSE06 single point (24 atoms, 70 k-points, spin-polarised): 2.5 min on 32 vCPUs (AMD EPYC).", "Together these used 3.3 vCPU-hours."]}}